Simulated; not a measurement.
{"formula": "La2FeGe2", "space_group": "C2/m", "property": "plasma frequency and Fermi velocity", "method": {"name": "r²SCAN", "program": "The DFT code and BoltzTraP2 26.3.1", "known_error": "In our tests on 28 metals, its plasma frequencies missed the measured ones by 13% in the median and were mostly too high, most of all in the magnets Fe and FeSn, at 1.7 and 2.6 times the measured."}, "notes": ["BoltzTraP2 interpolated the bands from 14492 irreducible k-points. The sums over the Fermi surface are at 300 K, without spin–orbit coupling, averaged over magnetic domains. The plasma frequency is Drude's, unscreened. All electrons are taken to have one mean free path λ, which isn't calculated. Correlations that make electrons heavier are left out.", "These are the figures of the magnetic order that is given, and can change much with that order.", "The remaining notes are on the crystal's structure and ground state.", "r²SCAN puts the magnetic metals Cr, Fe and Co too low in energy beside many of their compounds, so one that has been made can seem unstable, most of all where that element is among its competing phases.", "r²SCAN can give a metal moments that are too large, or that the real one lacks, and can choose the wrong order."], "caution": "The crystal's structure or ground state is in some doubt; see the notes after the results.", "structure": {"cell": {"a": 11.64, "b": 4.362, "c": 10.765, "beta": 118.99}, "sites": [["La", "4i", 0.0014, 0, 0.1666], ["La", "4i", 0.1866, 0, 0.6016], ["Fe", "4i", 0.2831, 0, 0.1326], ["Ge", "4i", 0.3296, 0, 0.9262], ["Ge", "4i", 0.4983, 0, 0.6288]], "relaxed_in": "r²SCAN", "starting_structure": "a guess, made by putting other elements into a structure that a learned potential had relaxed, and scaling its cell"}, "values": {"plasma_frequency_eV": 0.96, "rms_fermi_velocity_1e5_m_per_s": 1.76, "resistivity_times_mean_free_path_1e-16_ohm_m2": 106, "lowest_plasma_frequency_eV": 0.73, "highest_plasma_frequency_eV": 1.19, "resistivity_times_mean_free_path_along_best_axis_1e-16_ohm_m2": 69.8, "resistivity_times_mean_free_path_along_worst_axis_1e-16_ohm_m2": 164}, "ground_state": {"method": "r²SCAN", "program": "dft", "energy_above_hull_meV_per_atom": 89, "magnetic_order": "antiferromagnetic"}, "notes_on_the_results": {"notes": ["The plasma frequency is 1.19 eV at 15° from the normal to the ab plane, 0.88 at 15° from a and 0.73 along b, with a root mean square of 0.96. On their own k-mesh, these sums have 0.27 states per eV and atom at the Fermi level.", "The resistivity times λ is 69.8 × 10⁻¹⁶ Ω m² at 10° from the normal to the ab plane, 125 at 10° from a and 164 along b, with a harmonic mean of 106.", "The remaining notes are on the crystal's structure and ground state.", "In its magnetic order, a distortion strains the crystal by up to 0.3% and shifts atoms by up to 0.03 Å, which is averaged out in the structure that is given."]}, "run_times": {"this_property": ["r²SCAN single point with band energies, 53 runs (20 atoms, 288 k-points, spin-polarised): from 1.7 min (bands at 86 k-points) to 4.0 min (bands at 459 k-points) on 16 vCPUs (AMD EPYC), summing to 3.0 h.", "BoltzTraP2, band interpolation and Boltzmann transport, 4 runs (20 atoms, 18 bands): from 3 s (86 irreducible k-points) to 12 s (1,718 irreducible k-points) on 4 vCPUs (AMD EPYC), summing to 23 s.", "BoltzTraP2, band interpolation and Boltzmann transport, 2 runs (20 atoms, 18 bands): 74 s (5,042 irreducible k-points) and 9.8 min (14,492 irreducible k-points) on 32 vCPUs (AMD EPYC).", "Together these used 54 vCPU-hours."]}}